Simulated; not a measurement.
{"property": "formation energy and charge levels of a defect in a 2D semiconductor or insulator", "host": "monolayer GaS (GaSe type)", "formula": "GaS", "defect": "an interstitial of B inside the layer", "symbol": "B_i", "series": ["Interstitials in monolayer GaS, with what is put in changing", "Monolayers with B as an interstitial, with the host changing"], "method": "Plane-wave PAW DFT in our DFT code, on a free-standing monolayer that repeats only in its plane, with no symmetry and no vibrations. r²SCAN+rVV10 made 90 rough relaxations in a cell of 48 sites at one k-point, from different sites, remade bonds, random moves and net spins, and from the lowest neutral shapes among 120 relaxations in a learned potential. The search had no starts from the learned potential PET-MAD. In 3,051 other cases its starts gave a neutral form over 0.1 eV (4% of a typical gap) below the other first starts' in 1.0%, and such a form of another defect in 2.4%. That test covered only neutral states. r²SCAN+rVV10 relaxed the lowest few at each charge in the main cell of 144 sites at Γ, and HSE06, which has no dispersion here, relaxed the lowest few of those, and each charge's shape at the next. r²SCAN+rVV10 also tried HSE06's lowest. rev-vdW-DF2 relaxed only r²SCAN+rVV10's lowest, or failing that HSE06's. Each of these three functionals has its own lattice, which is held. Forces were brought under 0.025 eV/Å. The charges from −2 to +2 were tried. The screened hybrid is a single point on HSE06's structure. It is r²SCAN with a share of exact exchange that follows the sheet's calculated screening, from 15% at short range to 100% at long range. Spin–orbit coupling is only in the values that name it, which are single points with any moment along the normal. Each listed charge's lowest state in the main cell was tested by our DFT code's search for lower electronic states. A charged cell is corrected to a lone defect by our own form of the dielectric-slab correction (after Komsa and others, Phys. Rev. X 4, 031044), with r²SCAN+rVV10's static polarisabilities and the far atoms' potentials.", "lab_check_and_known_error": "This kind missed its lab check for levels, sites and ionisation energies, and passed it for the type of doping. The levels were measured by tunnelling in Mo and W dichalcogenides on substrates, while these sheets are free, and are themselves uncertain by 0.1 to 0.35 eV. With spin–orbit shifts added, HSE06's one-electron levels missed 21 measured depths by 0.30 eV on average (14% of the gap, against a mark of 10%), mostly by being shallower, and ordered 87% of clearly different pairs rightly. Its charge transition levels missed 12 by 0.29 eV (15%), the screened hybrid's by 0.27 (14%), and both ordered only 55% rightly. HSE06 had the measured type of doping in 24 of 26 cases, and the site, shape or spin in 10 of 14, some of them measured on thicker crystals, and two hosts' ionisation energies missed by 3% on average. Before doubtful measurements were set aside those were 25 of 29, 10 of 15 and, for three hosts, 6%. No formation energy was checked against a measurement. In r²SCAN+rVV10, and mostly in Mo and W dichalcogenides, a cell about twice as large moved formation energies and levels by 0.02 eV on average (under 1% of the mean energy or gap), though a shallow carrier's can move by 0.2. In that functional VASP repeated 49 formation energies to 0.02 eV on average (0.7% of their mean size), and 99 levels to under 0.01 eV (0.3% of the gap). In 59 cases from across this kind, a search with three times the starts found an HSE06 state that was over 0.1 eV lower (4% of a typical gap) at 10 of 195 charges, by up to 0.85 eV, though at none in a Mo or W dichalcogenide.", "definitions": "A defect counts as named while its guests stay near their sites and no other atom leaves its own by most of a bond. Other defects of the same atoms, such as swaps, weren't searched in full. Charge transition levels are thermodynamic, between the lowest shapes and spins found at each charge, and include the weakly screened energy of charging a sheet in vacuum. Of the band gaps, only the screened hybrid's and G₀W₀'s have that energy too, so a level just beyond another method's edge (a negative depth) can be inside a free sheet's gap. The screened hybrid's depths can be a few tenths of an eV too large, as its gap is mostly wider than G₀W₀'s and lacks spin–orbit coupling. A substrate or a dielectric would narrow the gap, and make donors and acceptors shallower. A carrier spreads over the cell if its mean weight on the outer half of the atoms is over 60% of that on all. A charge that is only such a carrier isn't counted, and a method that doesn't hold a charge has no value for its levels. A defect that is positive at mid-gap acts as a donor, and one that is negative as an acceptor, while a neutral one may still be a deep trap. There two charges are given where a level lies within 0.1 eV, and a neutral defect's spread carrier counts as given up. The screening length is 2π times the in-plane polarisability. One-electron levels are Kohn–Sham eigenvalues above that method's valence band, aligned by the far atoms with no charge correction. They're among the ten bands on either side of the last filled one, less those that spread over the cell. Without spin or spin–orbit coupling each holds two electrons. HSE06's solid reservoirs have r²SCAN+rVV10's cells, which are scaled to its own minimum unless they hold layers, chains or molecules. In a limit that is rich in one of the host's elements, the monolayer sets the other's, and no further compound is considered. A method in which the monolayer is unstable against its elements has no such limits. Heights count from the bent sheet, and nearest atoms are in Å from the defect's middle, with z along the normal. Moments are Hirshfeld's. A small v is a vacancy.", "notes": ["In HSE06 and r²SCAN+rVV10 neutral B_i is metastable, since the same atoms are lower as another defect, which is described at the end. No barrier between them was calculated, and no other neutral value is of that form.", "In the screened hybrid the charge +2 isn't listed as stable, since it's the lowest only at Fermi levels where the perfect sheet itself traps carriers, or within 0.05 eV of those.", "In the screened hybrid the charge -2 is stable over less than 0.15 eV, which is within the method's error."], "host_values": {"lattice_constants_Å": {"HSE06": [3.598], "r²SCAN+rVV10": [3.577], "rev-vdW-DF2": [3.61]}, "bonds_in_HSE06_Å": {"Ga–S": [2.33], "Ga–Ga": [2.46]}, "band_gap_eV": {"HSE06": 3.24, "screened hybrid": 4.29, "r²SCAN+rVV10": 2.81, "rev-vdW-DF2": 2.43, "r²SCAN+rVV10 with spin–orbit coupling": 2.8, "G₀W₀ from r²SCAN, on HSE06's structure": 4.25}, "valence_band_from_the_vacuum_eV": {"HSE06": -6.78, "screened hybrid": -7.34, "r²SCAN+rVV10": -6.49, "rev-vdW-DF2": -6.45, "r²SCAN+rVV10 with spin–orbit coupling": -6.49}, "static_screening_length_in_r²SCAN+rVV10_Å": 32.8, "carriers_trapped_by_the_perfect_sheet": {"about": "In the same cells and methods, the sheet with no defect was searched for a pair of holes or of electrons that traps itself, from joined atoms and broken bonds, and in HSE06 for a single carrier, from a few distortions. A positive depth means that they are lower trapped than in the band, and a negative one that the state is metastable. No barrier to trapping was calculated, and none of this was checked against a measurement.", "states": [{"carriers": "two electrons", "structure_in_HSE06": "Of the host's atoms, these have drawn together: Ga–Ga from 4.36 to 2.71 Å. Of the host's atoms, these have drawn apart: Ga–S from 2.33 to 3.26 Å and Ga–S from 2.33 to 3.27 Å.", "transition": "(0/-2)", "below_the_conduction_band_eV": {"HSE06": -0.64, "screened hybrid": -0.13, "r²SCAN+rVV10": -0.77}}, {"carriers": "a hole", "structure_in_HSE06": "No bond is made or broken. The largest moment is 0.12 μB, on Ga.", "transition": "(+1/0)", "above_the_valence_band_eV": {"HSE06": -0.27, "screened hybrid": 0.25}}, {"carriers": "two holes", "structure_in_HSE06": "Of the host's atoms, these have drawn apart: Ga–Ga from 2.46 to 4.32 Å.", "transition": "(+2/0)", "above_the_valence_band_eV": {"HSE06": -0.43, "screened hybrid": 0.01, "r²SCAN+rVV10": -0.83}}]}, "formation_energy_eV_per_formula_unit": {"HSE06": -1.55, "r²SCAN+rVV10": -1.46, "rev-vdW-DF2": -1.28}}, "formation_energy_when_neutral_eV": {"caution": "Some of these results are doubtful; see the notes after them.", "from α-B": {"HSE06": 3.76, "r²SCAN+rVV10": 3.73, "rev-vdW-DF2": 3.58}, "notes_on_the_results": {"caution": ["At the charge 0 the same atoms were 0.7 eV lower as another defect, in HSE06, which isn't counted."]}}, "energy_released_as_the_free_neutral_atom_joins_the_sheet_eV": {"HSE06": 2.45, "r²SCAN+rVV10": 2.57, "rev-vdW-DF2": 2.61}, "charge_with_the_Fermi_level_at_mid_gap": {"HSE06": "0", "screened hybrid": "0", "r²SCAN+rVV10": "0", "rev-vdW-DF2": "0"}, "charges_stable_within_the_gap": {"HSE06": [1, 0, -1], "screened hybrid": [1, 0, -1, -2]}, "charge_transition_levels": [{"transition": "(+2/+1)", "from_the_vacuum_eV": {"HSE06": -7.35, "screened hybrid": -7.33, "r²SCAN+rVV10": -7.29, "rev-vdW-DF2": -7.54, "r²SCAN+rVV10 with spin–orbit coupling": -7.29}, "above_the_valence_band_eV": {"HSE06": -0.57, "screened hybrid": 0.01, "r²SCAN+rVV10": -0.8, "rev-vdW-DF2": -1.09, "r²SCAN+rVV10 with spin–orbit coupling": -0.8}, "below_the_conduction_band_eV": {"HSE06": 3.81, "screened hybrid": 4.28, "r²SCAN+rVV10": 3.6, "rev-vdW-DF2": 3.52, "r²SCAN+rVV10 with spin–orbit coupling": 3.6}, "notes_on_the_results": {"caution": ["In HSE06 and the screened hybrid the perfect sheet's own level for trapped holes is deeper than this one or within 0.2 eV of it, so in this step the defect holds them little better, if at all."]}}, {"transition": "(+1/0)", "caution": "Some of these results are doubtful; see the notes after them.", "from_the_vacuum_eV": {"HSE06": -5.36, "screened hybrid": -5.5, "r²SCAN+rVV10": -5.49, "rev-vdW-DF2": -5.38, "r²SCAN+rVV10 with spin–orbit coupling": -5.48}, "above_the_valence_band_eV": {"HSE06": 1.42, "screened hybrid": 1.83, "r²SCAN+rVV10": 1.01, "rev-vdW-DF2": 1.06, "r²SCAN+rVV10 with spin–orbit coupling": 1.01}, "below_the_conduction_band_eV": {"HSE06": 1.82, "screened hybrid": 2.46, "r²SCAN+rVV10": 1.8, "rev-vdW-DF2": 1.37, "r²SCAN+rVV10 with spin–orbit coupling": 1.8}, "notes_on_the_results": {"caution": ["At the charge 0 the same atoms were 0.7 eV lower as another defect, in HSE06, which isn't counted."]}}, {"transition": "(0/-1)", "caution": "Some of these results are doubtful; see the notes after them.", "from_the_vacuum_eV": {"HSE06": -4.75, "screened hybrid": -4.73, "r²SCAN+rVV10": -4.68, "rev-vdW-DF2": -4.96, "r²SCAN+rVV10 with spin–orbit coupling": -4.68}, "above_the_valence_band_eV": {"HSE06": 2.03, "screened hybrid": 2.6, "r²SCAN+rVV10": 1.82, "rev-vdW-DF2": 1.49, "r²SCAN+rVV10 with spin–orbit coupling": 1.81}, "below_the_conduction_band_eV": {"HSE06": 1.21, "screened hybrid": 1.69, "r²SCAN+rVV10": 0.99, "rev-vdW-DF2": 0.94, "r²SCAN+rVV10 with spin–orbit coupling": 0.99}, "notes_on_the_results": {"caution": ["At the charge 0 the same atoms were 0.7 eV lower as another defect, in HSE06, which isn't counted. At the charge -1 the same atoms were 0.7 eV lower as another defect, in r²SCAN+rVV10's rough search, which isn't counted."]}}, {"transition": "(-1/-2)", "caution": "Some of these results are doubtful; see the notes after them.", "from_the_vacuum_eV": {"HSE06": -3.0, "screened hybrid": -3.06, "r²SCAN+rVV10": -3.09, "rev-vdW-DF2": -3.21, "r²SCAN+rVV10 with spin–orbit coupling": -3.09}, "above_the_valence_band_eV": {"HSE06": 3.78, "screened hybrid": 4.27, "r²SCAN+rVV10": 3.4, "rev-vdW-DF2": 3.24, "r²SCAN+rVV10 with spin–orbit coupling": 3.4}, "below_the_conduction_band_eV": {"HSE06": -0.54, "screened hybrid": 0.02, "r²SCAN+rVV10": -0.6, "rev-vdW-DF2": -0.81, "r²SCAN+rVV10 with spin–orbit coupling": -0.6}, "notes_on_the_results": {"caution": ["In HSE06 and the screened hybrid the perfect sheet's own level for trapped electrons is deeper than this one or within 0.2 eV of it, so in this step the defect holds them little better, if at all. At the charge -1 the same atoms were 0.7 eV lower as another defect, in r²SCAN+rVV10's rough search, which isn't counted."]}}], "agreement_of_the_methods": "HSE06, r²SCAN+rVV10 and rev-vdW-DF2 agree on the sign of the formation energy from the elements, and span 0.18 eV, or 5% of the largest. HSE06, screened hybrid, r²SCAN+rVV10 and rev-vdW-DF2 agree on its charge at mid-gap. From the vacuum, the 4 functionals' (+2/+1) levels span 0.25 eV, or 8% of HSE06's gap. From the vacuum, the 4 functionals' (+1/0) levels span 0.14 eV, or 4% of HSE06's gap. From the vacuum, the 4 functionals' (0/-1) levels span 0.28 eV, or 9% of HSE06's gap. From the vacuum, the 4 functionals' (-1/-2) levels span 0.21 eV, or 6% of HSE06's gap.", "states": [{"charge": 2, "method": "HSE06", "net_spin_μB": 1, "structure": "One B lies in the sheet's middle plane, bridging two atoms, with 2 S at 1.85 Å and 2 Ga at 2.18 Å.", "largest_moments_μB": ["B 0.42", "S 0.08", "S 0.08", "Ga 0.05", "Ga 0.05"], "Bader_charges_e": ["B +0.57"], "one_electron_levels_in_the_gap_eV": {"HSE06": ["0.17: up, filled, 38% on S, 36% on B, 26% on Ga", "2.25: up, empty, 58% on Ga, 33% on S, 9% on B", "2.81: up, empty, 58% on Ga, 37% on S, 5% on B", "2.96: up, empty, 50% on S, 47% on Ga", "3.02: up, empty, 57% on Ga, 40% on S", "1.90: down, empty, 38% on Ga, 31% on B, 31% on S", "2.39: down, empty, 55% on Ga, 33% on S, 12% on B", "2.87: down, empty, 58% on Ga, 37% on S, 5% on B", "3.00: down, empty, 50% on S, 47% on Ga", "3.05: down, empty, 58% on Ga, 40% on S"], "r²SCAN+rVV10 with spin–orbit coupling": ["0.04: filled", "1.36: empty", "1.69: empty", "1.91: empty", "2.27: empty", "2.32: empty", "2.56 (×2): empty", "2.59 (×2): empty", "2.69 (×2): empty"]}, "charge_correction_eV": 3.14, "nearest_atoms": ["B 0.00 0.00 0.00", "S -0.33 0.75 -1.67", "S -0.33 0.75 1.66", "Ga -0.30 -1.66 -1.38", "Ga -0.30 -1.66 1.38", "Ga 1.78 1.95 -1.22", "Ga 1.78 1.95 1.22", "Ga -2.43 1.94 1.22", "Ga -2.43 1.94 -1.22"]}, {"charge": 1, "method": "HSE06", "net_spin_μB": 0, "structure": "One Ga lies 0.70 Å inwards and 1.23 Å sideways from a site of Ga, with 1 B at 2.04 Å, 2 S at 2.22 and 2.31 Å and 1 Ga at 2.82 Å. From it, that site's other neighbours are 2 S at 3.17 Å. One Ga lies 0.21 Å inwards and 1.04 Å sideways from a site of Ga, with 1 B at 2.06 Å, 2 S at 2.27 Å and 1 Ga at 2.82 Å. From it, that site's other neighbours are 1 S at 3.09 Å. One B lies 0.23 Å inwards and 0.78 Å sideways from a site of Ga, with 2 S at 1.92 Å and 2 Ga at 2.04 and 2.06 Å. Around a taken site of Ga, S–S has closed from 3.60 to 3.13 Å. Those two sites are 2.46 Å apart, one above the other. The sheet bends by 0.2 Å across the cell.", "Bader_charges_e": ["Ga +0.98", "Ga +0.97", "B +0.46"], "one_electron_levels_in_the_gap_eV": {"HSE06": ["2.47: empty, 65% on Ga, 33% on S", "2.99: empty, 61% on Ga, 37% on S", "3.09: empty, 60% on Ga, 39% on S"], "r²SCAN+rVV10 with spin–orbit coupling": ["1.99 (×2): empty", "2.55 (×2): empty", "2.65 (×2): empty"]}, "charge_correction_eV": 0.78, "nearest_atoms": ["Ga 1.19 -0.69 0.60", "Ga -0.77 0.45 -1.08", "B -0.55 0.32 0.96", "S -0.07 1.85 2.01", "S -1.64 -0.86 2.01", "S 1.87 -1.08 -1.57", "S 2.31 -1.33 2.40", "S 0.03 2.11 -2.40", "S -1.81 -1.08 -2.40", "Ga -1.80 3.21 -1.37", "Ga -3.68 -0.05 -1.37", "Ga 2.09 -3.48 1.41", "Ga 4.06 -0.07 1.41", "Ga -3.61 -0.01 1.10", "Ga -1.79 3.13 1.10", "Ga 1.99 -3.39 -1.05", "Ga 3.93 -0.03 -1.05", "S -3.56 2.05 -2.41", "Ga 1.89 2.94 1.18", "Ga -1.60 -3.11 1.19", "Ga 1.89 3.00 -1.27", "Ga -1.65 -3.14 -1.27"], "next_states_found": [{"higher_by_eV": {"HSE06": 0.19}, "net_spin_μB": 0, "structure": "One B lies 2.12 Å from the sheet's middle plane, in a hollow, with 2 S at 1.83 Å and 1 Ga at 1.99 Å. Of the host's atoms, these have drawn apart: Ga–S from 2.33 to 3.21 Å (×2). The sheet bends by 0.2 Å across the cell."}, {"higher_by_eV": {"HSE06": 0.27}, "net_spin_μB": 0, "structure": "One Ga lies 0.74 Å outwards and 0.72 Å sideways from a site of Ga, with 1 B at 2.00 Å and 2 S at 2.23 Å. From it, that site's other neighbours are 1 S at 2.79 Å and 1 Ga at 3.58 Å. One B lies 0.58 Å inwards and 0.70 Å sideways from a site of Ga, with 1 S at 1.83 Å and 2 Ga at 2.00 and 2.07 Å. The sheet bends by 0.2 Å across the cell."}]}, {"charge": 0, "method": "HSE06", "net_spin_μB": 1, "structure": "One Ga lies 0.68 Å outwards and 0.68 Å sideways from a site of Ga, with 1 B at 1.97 Å and 2 S at 2.27 Å. From it, that site's other neighbours are 1 S at 2.79 Å and 1 Ga at 3.49 Å. One B lies 0.62 Å inwards and 0.72 Å sideways from a site of Ga, with 1 S at 1.87 Å and 2 Ga at 1.97 and 2.00 Å. The sheet bends by 0.2 Å across the cell.", "largest_moments_μB": ["B 0.44", "S 0.08", "Ga 0.08", "Ga 0.06"], "Bader_charges_e": ["Ga +0.98", "B -0.08"], "one_electron_levels_in_the_gap_eV": {"HSE06": ["0.14: up, filled, 50% on S, 30% on Ga, 20% on B", "1.28: up, filled, 48% on B, 28% on S, 24% on Ga", "3.03: up, empty, 63% on Ga, 35% on S", "0.01: down, filled, 65% on S, 35% on Ga", "0.26: down, filled, 48% on S, 30% on Ga, 22% on B", "2.88: down, empty, 40% on Ga, 31% on S, 30% on B", "3.03: down, empty, 63% on Ga, 35% on S"], "r²SCAN+rVV10 with spin–orbit coupling": ["0.18: filled", "0.28: filled", "1.18: filled", "2.43: empty", "2.57 (×2): empty"]}, "nearest_atoms": ["Ga 0.60 0.35 1.95", "B -0.60 -0.35 0.57", "S -1.81 -1.04 1.82", "Ga -0.25 -0.14 -1.40", "S 2.15 -1.08 2.78", "S 0.13 2.41 2.77", "Ga -1.85 -3.21 1.01", "Ga -3.71 0.01 1.01", "Ga 3.72 0.00 1.38", "Ga 1.86 3.23 1.38", "Ga 1.80 -2.98 1.33", "Ga -1.69 3.05 1.33", "S -1.96 -1.13 -2.65", "S 3.69 2.13 2.38"], "next_states_found": [{"higher_by_eV": {"HSE06": 0.14}, "net_spin_μB": 1, "structure": "One B lies in the sheet's middle plane, in a hollow, with 4 Ga at 2.13 Å. Of the host's atoms, these have drawn apart: Ga–Ga from 2.46 to 3.15 Å and Ga–Ga from 2.46 to 3.17 Å."}, {"higher_by_eV": {"HSE06": 0.21}, "net_spin_μB": 1, "structure": "One Ga lies 0.77 Å inwards and 1.27 Å sideways from a site of Ga, with 1 B at 2.09 Å, 2 S at 2.30 and 2.40 Å and 2 Ga at 2.73 and 2.79 Å. From it, that site's other neighbours are 2 S at 3.01 and 3.42 Å. One Ga lies 0.25 Å inwards and 1.03 Å sideways from a site of Ga, with 1 B at 2.03 Å, 2 S at 2.28 Å and 1 Ga at 2.73 Å. From it, that site's other neighbours are 1 S at 3.12 Å. One B lies 0.20 Å inwards and 0.82 Å sideways from a site of Ga, with 2 S at 1.92 Å and 2 Ga at 2.03 and 2.09 Å. Around a taken site of Ga, S–S has closed from 3.60 to 3.13 Å. Those two sites are 2.46 Å apart, one above the other. The sheet bends by 0.2 Å across the cell."}]}, {"charge": -1, "method": "HSE06", "net_spin_μB": 0, "structure": "One Ga lies 0.19 Å inwards and 1.02 Å sideways from a site of Ga, with 1 B at 2.16 Å, 2 S at 2.37 and 2.49 Å and 2 Ga at 2.45 and 2.92 Å. From it, that site's other neighbours are 1 S at 3.39 Å. One Ga lies 0.70 Å outwards and 0.67 Å sideways from a site of Ga, with 1 B at 2.00 Å, 2 S at 2.27 Å and 1 Ga at 2.92 Å. From it, that site's other neighbours are 1 S at 2.80 Å and 1 Ga at 3.41 Å. One B lies 0.55 Å inwards and 0.90 Å sideways from a site of Ga, with 1 S at 1.92 Å and 3 Ga at 2.00, 2.03 and 2.16 Å. Those two sites are 3.60 Å apart, in one plane of atoms. The sheet bends by 0.2 Å across the cell.", "Bader_charges_e": ["Ga +0.81", "Ga +0.97", "B -0.27"], "one_electron_levels_in_the_gap_eV": {"HSE06": ["0.09: filled, 64% on S, 36% on Ga", "0.20: filled, 62% on S, 35% on Ga", "0.48: filled, 48% on S, 30% on Ga, 23% on B", "0.87: filled, 40% on Ga, 40% on S, 21% on B", "3.12: empty, 63% on Ga, 36% on S"], "r²SCAN+rVV10 with spin–orbit coupling": ["0.09 (×2): filled", "0.20 (×2): filled", "0.50 (×2): filled", "0.87 (×2): filled", "2.67 (×2): empty"]}, "charge_correction_eV": 0.78, "nearest_atoms": ["Ga 0.63 -1.44 1.08", "Ga 0.15 1.29 2.00", "B -0.78 0.14 0.67", "S -2.27 -0.10 1.86", "Ga -0.63 0.75 -1.27", "S -0.37 3.38 2.73", "S 1.73 -0.10 2.87", "S -0.57 -3.11 2.24", "Ga 1.40 -2.11 -1.15", "S 3.20 -3.20 2.42", "Ga -2.40 -2.28 1.09", "Ga 3.24 0.92 1.42", "Ga 1.41 4.18 1.39", "Ga -2.30 -2.17 -1.38", "Ga -4.12 0.98 1.03", "Ga -0.41 -5.18 1.22", "Ga 3.18 -5.15 1.33", "Ga -2.19 4.06 1.34", "Ga 4.92 -2.22 1.36", "S 3.23 3.09 2.38"]}, {"charge": -2, "method": "HSE06", "net_spin_μB": 1, "structure": "One Ga lies 0.17 Å inwards and 1.05 Å sideways from a site of Ga, with 1 B at 2.15 Å, 2 S at 2.38 and 2.41 Å and 2 Ga at 2.45 and 2.90 Å. From it, that site's other neighbours are 1 S at 3.44 Å. One Ga lies 0.27 Å outwards and 0.95 Å sideways from a site of Ga, with 1 B at 2.03 Å, 2 S at 2.36 and 2.38 Å and 3 Ga at 2.80 and 2.90 (×2) Å. From it, that site's other neighbours are 1 S at 3.07 Å and 1 Ga at 3.14 Å. One B lies 0.56 Å inwards and 0.94 Å sideways from a site of Ga, with 1 S at 1.90 Å and 3 Ga at 2.03 (×2) and 2.15 Å. Those two sites are 3.60 Å apart, in one plane of atoms. The sheet bends by 0.2 Å across the cell.", "largest_moments_μB": ["Ga 0.28", "Ga 0.09", "S 0.07", "B 0.07", "Ga 0.06"], "Bader_charges_e": ["Ga +0.84", "Ga +0.67", "B -0.25"], "one_electron_levels_in_the_gap_eV": {"HSE06": ["0.05: up, filled, 64% on S, 36% on Ga", "0.12: up, filled, 64% on S, 35% on Ga", "0.25: up, filled, 64% on S, 34% on Ga", "0.75: up, filled, 47% on S, 31% on Ga, 22% on B", "1.01: up, filled, 40% on Ga, 39% on S, 21% on B", "2.09: up, filled, 57% on Ga, 34% on S, 9% on B", "0.07: down, filled, 64% on S, 36% on Ga", "0.13: down, filled, 63% on S, 36% on Ga", "0.26: down, filled, 64% on S, 34% on Ga", "0.88: down, filled, 46% on S, 30% on Ga, 24% on B", "1.06: down, filled, 41% on Ga, 37% on S, 22% on B", "3.08: down, empty, 61% on Ga, 35% on S"], "r²SCAN+rVV10 with spin–orbit coupling": ["0.01: filled", "0.05 (×2): filled", "0.12 (×2): filled", "0.26 (×2): filled", "0.75: filled", "0.88: filled", "1.00: filled", "1.04: filled", "1.89: filled", "2.58: empty"]}, "charge_correction_eV": 3.12, "nearest_atoms": ["Ga 0.24 -0.91 1.11", "Ga 0.00 1.94 1.60", "B -1.22 0.61 0.66", "S -2.65 0.42 1.89", "Ga -1.05 1.22 -1.27", "Ga 1.01 -1.60 -1.11", "S -0.83 3.83 2.73", "S -0.98 -2.60 2.26", "S 1.33 0.39 2.83", "S 2.84 -2.71 2.46", "Ga 1.01 4.55 1.43", "Ga -2.79 -1.73 1.09", "Ga 2.85 1.44 1.47", "Ga -2.69 -1.65 -1.38", "Ga -4.49 1.46 1.02", "S 2.90 3.61 2.46", "Ga -0.80 -4.66 1.22", "Ga 2.81 -4.64 1.34", "Ga -2.56 4.55 1.36", "Ga 4.53 -1.70 1.39"], "next_states_found": [{"higher_by_eV": {"HSE06": 0.21}, "net_spin_μB": 1, "structure": "One B lies in the sheet's middle plane, in a hollow, with 4 Ga at 2.00 (×2) and 2.19 (×2) Å. Of the host's atoms, these have drawn apart: Ga–Ga from 2.46 to 3.52 Å, Ga–S from 2.33 to 3.09 Å and Ga–S from 2.33 to 3.10 Å."}]}], "lowest_neutral_shapes_of_the_search": [{"method": "r²SCAN+rVV10, roughly, in the small cell", "above_the_lowest_eV": 0.0, "net_spin_μB": 1, "structure": "One Ga lies 0.65 Å outwards and 0.71 Å sideways from a site of Ga, with 1 B at 1.96 Å and 2 S at 2.26 Å. From it, that site's other neighbours are 1 S at 2.74 Å and 1 Ga at 3.49 Å. One B lies 0.66 Å inwards and 0.68 Å sideways from a site of Ga, with 1 S at 1.88 Å and 2 Ga at 1.96 and 1.99 Å. The sheet bends by 0.2 Å across the cell."}, {"method": "r²SCAN+rVV10, roughly, in the small cell", "above_the_lowest_eV": 0.09, "net_spin_μB": 1, "structure": "One B lies in the sheet's middle plane, in a hollow, with 4 Ga at 2.12 Å. Of the host's atoms, these have drawn apart: Ga–Ga from 2.44 to 3.12 Å and Ga–Ga from 2.44 to 3.13 Å."}, {"method": "r²SCAN+rVV10, roughly, in the small cell", "above_the_lowest_eV": 0.33, "net_spin_μB": 1, "structure": "One Ga lies 0.82 Å inwards and 1.28 Å sideways from a site of Ga, with 1 B at 2.09 Å, 2 S at 2.31 and 2.41 Å and 3 Ga at 2.69, 2.73 and 2.90 Å. From it, that site's other neighbours are 2 S at 3.01 and 3.44 Å. One Ga lies 0.25 Å inwards and 1.03 Å sideways from a site of Ga, with 1 B at 2.02 Å, 2 S at 2.27 Å and 2 Ga at 2.69 and 2.91 Å. From it, that site's other neighbours are 1 S at 3.12 Å. One B lies 0.20 Å inwards and 0.79 Å sideways from a site of Ga, with 2 S at 1.91 and 1.93 Å and 2 Ga at 2.02 and 2.09 Å. Around a taken site of Ga, S–S has closed from 3.58 to 3.13 Å. Those two sites are 2.44 Å apart, one above the other."}, {"method": "r²SCAN+rVV10, roughly, in the small cell", "above_the_lowest_eV": 0.56, "net_spin_μB": 1, "structure": "One B lies 1.85 Å from the sheet's middle plane, in a hollow, with 2 S at 1.90 and 1.92 Å and 1 Ga at 1.96 Å. Of the host's atoms, these have drawn apart: Ga–S from 2.33 to 3.07 Å and Ga–S from 2.33 to 3.22 Å. The sheet bends by 0.2 Å across the cell."}], "the_same_neutral_atoms_as_another_defect": {"lower_by_eV": {"HSE06": 0.66, "r²SCAN+rVV10": 0.71}, "method": "HSE06", "net_spin_μB": 1, "structure": "One S lies 1.11 Å outwards and 0.70 Å sideways from a site of S, with 1 B at 1.70 Å and 1 Ga at 2.48 Å. From it, that site's other neighbours are 2 Ga at 3.38 Å. One B lies 0.25 Å inwards and 0.29 Å sideways from a site of S, with 1 S at 1.70 Å and 2 Ga at 2.14 Å."}, "run_times": ["r²SCAN+rVV10 single point in our DFT code (48 atoms): 14 s on 4 vCPUs (AMD EPYC).", "r²SCAN+rVV10 rough relaxations of the search, up to eight in turn, in our DFT code, 18 runs (49 atoms): 54 to 2,258 s each on 4 vCPUs (AMD EPYC 9755).", "relaxations with a learned potential, and not DFT (49 atoms): 8 s on one shared H100.", "r²SCAN+rVV10 single point in our DFT code, 7 runs (144 to 145 atoms): 38 to 264 s each on 16 vCPUs (AMD EPYC, AMD EPYC 9755).", "r²SCAN+rVV10 relaxation in our DFT code, 17 runs (145 atoms): 170 to 599 s each on 16 vCPUs (AMD EPYC 9755).", "HSE06 single point in our DFT code (144 atoms): 14 s on one H200.", "HSE06 relaxation in our DFT code, 17 runs (145 atoms): 13 to 26 s each on one H100.", "r²SCAN+rVV10 search for a lower electronic state in our DFT code, 6 runs (145 atoms): 344 to 545 s each on 16 vCPUs (AMD EPYC 9755).", "HSE06 search for a lower electronic state in our DFT code, 6 runs (145 atoms): 32 to 40 s each on one H100.", "screened hybrid single point in our DFT code (144 atoms): 35 s on one H200.", "screened hybrid single point with a search for a lower electronic state in our DFT code, 5 runs (145 atoms): 44 to 108 s each on one H100.", "rev-vdW-DF2 single point in our DFT code (144 atoms): 43 s on 16 vCPUs (AMD EPYC).", "rev-vdW-DF2 relaxation with a search for a lower electronic state in our DFT code, 5 runs (145 atoms): 175 to 522 s each on 16 vCPUs (AMD EPYC 9755).", "r²SCAN+rVV10 spin–orbit single point in our DFT code (144 atoms): 12 s on one H200.", "r²SCAN+rVV10 spin–orbit single point with a search for a lower electronic state in our DFT code, 5 runs (145 atoms): 13 to 41 s each on one H100."]}